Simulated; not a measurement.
{"formula": "YAu8", "space_group": "I4/mmm", "property": "Bader charges", "method": {"name": "r²SCAN, with Bader's analysis of the density", "program": "our DFT code", "known_error": "In our tests on over 100 crystals, our DFT code's and VASP's mean charges of an element differed by 0.01 e in the median, and by about 0.3 e at most, in perchlorates, where our DFT code's match a calculation with all the electrons."}, "notes": ["Sites are numbered by element in the order of the structure's list, and are given only where an element's atoms differ by 0.05 e or more.", "A Bader charge is not an oxidation state: in a salt it's usually smaller, and in an alloy it also counts how the atoms share the space.", "Our own script averages the atoms' charges, and gives any maximum of the density on a bond between two like atoms of a non-metal or metalloid to those atoms.", "Electrons between the atoms, as in an electride, count as an atom's unless the density has a maximum there.", "The values leave out spin–orbit coupling."], "structure": {"cell": {"a": 8.741, "c": 4.372}, "sites": [["Y", "2a", 0, 0, 0], ["Au", "8h", 0.3321, 0.3321, 0], ["Au", "8i", 0.3354, 0, 0]], "relaxed_in": "r²SCAN", "starting_structure": "a calculated one from the Alexandria database"}, "values": {"mean_charges_e": {"Y": 1.88, "Au": -0.23}, "charges_of_unlike_sites_e": {"Au1": -0.29, "Au2": -0.18}, "mean_basin_volumes_Å3": {"Y": 13.1, "Au": 19.2}}, "ground_state": {"method": "r²SCAN", "program": "our DFT code", "energy_above_hull_meV_per_atom": 62, "magnetic_order": "none"}, "run_times": {"this_property": ["Our DFT code, r²SCAN single point with Bader charges (9 atoms, 648 k-points): 29 s on 4 vCPUs (Intel Xeon)."]}}